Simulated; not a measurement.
{"formula": "Sr2CuFeO3S", "space_group": "P4/nmm", "property": "effective masses", "method": {"name": "r²SCAN without spin–orbit coupling or phonons, as the bare bands' conductivity masses, averaged over each edge's carriers at 300 K", "program": "The DFT code and BoltzTraP2 26.3.1", "known_error": "Our tests don't cover masses that fail their checks, or that are from a gap under 0.1 eV."}, "notes": ["Carrier masses, by BoltzTraP2 on the DFT code's bands in r²SCAN without spin–orbit coupling, whose gap is 1.00 eV. They are averaged over the carriers in all of a band edge's valleys at 300 K, with one relaxation time. The figures in these notes are only a guide, and aren't given as values.", "Values are capped at 50 mₑ. A heavier mass is only rough, and the interpolation's noise can make it far too light.", "The remaining notes are on the crystal's structure and ground state.", "r²SCAN can choose the wrong magnetic order, or give one to a crystal that really has none."], "caution": "Some of these results are doubtful; see the notes after them.", "values": {"electron_mass_mₑ": null, "hole_mass_mₑ": null}, "structure": {"origin_choice": 2, "cell": {"a": 3.883, "c": 15.687}, "sites": [["Sr", "2c", 0.25, 0.25, 0.1841], ["Sr", "2c", 0.25, 0.25, 0.4117], ["Cu", "2a", 0.75, 0.25, 0], ["Fe", "2c", 0.25, 0.25, 0.6898], ["O", "2c", 0.25, 0.25, 0.5688], ["O", "4f", 0.75, 0.25, 0.2883], ["S", "2c", 0.25, 0.25, 0.9102]], "relaxed_in": "r²SCAN", "starting_structure": "a calculated one from the Materials Project"}, "ground_state": {"method": "r²SCAN", "program": "dft", "energy_above_hull_meV_per_atom": 0, "magnetic_order": "antiferromagnetic"}, "notes_on_the_results": {"notes": ["Electrons: 11.8 mₑ in the ab plane and 4600 along c, with a harmonic mean of 17.7. Their density-of-states mass, with all bands and valleys, is 13.5 mₑ. At the edge's own wavevector, the next band of its spin lies 0.04 eV higher. Among the states within 0.1 eV of the edge, that vertical distance falls to zero.", "Holes: 0.95 mₑ in the ab plane and over 2900 along c, with a harmonic mean of 1.42. Their density-of-states mass, with all bands and valleys, is 3.56 mₑ. Two bands of one spin meet at the edge.", "The magnetic cell is twice as large as the crystal's primitive cell. That folds the bands, so the next band can be the same one, brought from another wavevector.", "These masses aren't settled, since they fail our usual checks: the electrons' interpolated slopes are too far from the calculated ones.", "The remaining notes are on the crystal's structure and ground state.", "Without a U, the gap in r²SCAN of a compound with moments on an open d shell can be several times too narrow."]}, "run_times": {"this_property": ["r²SCAN single point with band energies, 7 runs (32 atoms, 100 k-points, spin-polarised): from 60 s (bands at 2 k-points) to 4.1 min (bands at 320 k-points) on 16 vCPUs (AMD EPYC), summing to 19 min.", "BoltzTraP2, band interpolation and Boltzmann transport (32 atoms, 18 bands, 550 irreducible k-points): 19 s on 4 vCPUs (AMD EPYC).", "Together these used 5.0 vCPU-hours."]}}